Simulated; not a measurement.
{"formula": "C18H20Cl6N2O2Pt", "space_group": "P-1", "property": "orbital make-up of the electronic states", "method": {"name": "r²SCAN+rVV10, with Löwdin's projections of the states", "program": "our DFT code", "known_error": "In our tests on 61 crystals, our DFT code and VASP agreed within 0.05 eV on a centre and 1 point on a share nine times in ten, but another choice of orbitals often changes a share by 10 to 60% of itself, and typically moves a centre by 0.1 eV, or by 0.3 for an early metal's d and 0.7 for a metal's p."}, "notes": ["Our DFT code projects the states on free atoms' orbitals, made orthogonal by Löwdin's method, and our own script averages over energy, so counts and shares are approximate.", "A shell's centre is the mean energy of the middle 80% of its filled states, over all its element's atoms, and its marks are the means around their 10% and 90% points. Its count includes its share of the bonds, so a formally empty shell has one too.", "Energies are from the valence-band top, and states are counted down to −12 eV. A shell may have gaps between its marks, so its centre is a mean and needn't be a level. Weight in a distant band can pull a mark far out, and the centre too.", "The shares of the highest filled and the lowest empty state are means over any states that are degenerate with them. Those within 0.3 eV can differ, since a flatter band nearby can outweigh that state.", "The rest of the states lies in shells that aren't named, such as most elements' outer s, or in no orbital, as between the atoms. Most metals' empty p shells aren't projected on, so their neighbours' counts and shares take in part of that weight.", "These states are calculated without spin–orbit coupling, which would split Pt 5d.", "The remaining notes are on the crystal's structure and ground state.", "In a crystal of molecules, the gap in r²SCAN+rVV10 was typically 35 to 45% narrower than by G₀W₀ in our tests.", "With spin–orbit coupling a gap in r²SCAN+rVV10 is usually too narrow, so it needn't be nearer the real one than the gap without."], "caution": "Some of these results are doubtful; see the notes after them.", "structure": {"cell": {"a": 7.037, "b": 7.994, "c": 10.629, "alpha": 80.38, "beta": 68.76, "gamma": 79.21}, "sites": [["N", "2i", 0.359, 0.4954, 0.2812], ["H", "2i", 0.1129, 0.4251, 0.7426], ["H", "2i", 0.1317, 0.1973, 0.6034], ["H", "2i", 0.1689, 0.7187, 0.7529], ["H", "2i", 0.2227, 0.1048, 0.3714], ["H", "2i", 0.3159, 0.9043, 0.5429], ["H", "2i", 0.2998, 0.3008, 0.9555], ["H", "2i", 0.3767, 0.3072, 0.1668], ["H", "2i", 0.4078, 0.8013, 0.3168], ["H", "2i", 0.4313, 0.573, 0.1922], ["H", "2i", 0.486, 0.8009, 0.0542], ["Pt", "1a", 0, 0, 0], ["C", "2i", 0.1753, 0.5085, 0.6505], ["C", "2i", 0.1956, 0.2812, 0.5115], ["C", "2i", 0.207, 0.6713, 0.6558], ["C", "2i", 0.2248, 0.4468, 0.524], ["C", "2i", 0.247, 0.2292, 0.3851], ["C", "2i", 0.2894, 0.7776, 0.5354], ["C", "2i", 0.3081, 0.5561, 0.4039], ["C", "2i", 0.3312, 0.3403, 0.2695], ["C", "2i", 0.34, 0.722, 0.4101], ["O", "2i", 0.4386, 0.3143, 0.9473], ["Cl", "2i", 0.0467, 0.7012, 0.0147], ["Cl", "2i", 0.1802, 0.9851, 0.1486], ["Cl", "2i", 0.3055, 1.0048, 0.8146]], "relaxed_in": "r²SCAN+rVV10", "starting_structure": "a measured one from the Crystallography Open Database"}, "values": {"filled_shells": {"N 2p": {"electrons_per_atom": 3.5, "centre_eV": -6.4, "lower_mark_eV": -10.8, "upper_mark_eV": -2.1}, "H 1s": {"electrons_per_atom": 0.6, "centre_eV": -5.81, "lower_mark_eV": -9.7, "upper_mark_eV": -2.9}, "Pt 5d": {"electrons_per_atom": 8.0, "centre_eV": -3.12, "lower_mark_eV": -4.7, "upper_mark_eV": -0.1}, "C 2p": {"electrons_per_atom": 2.8, "centre_eV": -4.61, "lower_mark_eV": -9.4, "upper_mark_eV": -0.8}, "O 2p": {"electrons_per_atom": 5.0, "centre_eV": -3.85, "lower_mark_eV": -7.2, "upper_mark_eV": -1.3}, "Cl 3p": {"electrons_per_atom": 5.4, "centre_eV": -1.47, "lower_mark_eV": -4.2, "upper_mark_eV": -0.2}}, "shares_within_0.3_eV_of_the_valence_band_top_percent": {"Cl 3p": 50, "C 2p": 26, "Pt 5d": 21, "N 2p": 1, "O 2p": 1, "the rest": 1}, "shares_within_0.3_eV_of_the_conduction_band_bottom_percent": {"Cl 3p": 50, "Pt 5d": 37, "C 2p": 6, "N 2p": 1, "the rest": 6}, "shares_of_the_highest_filled_state_percent": {"Cl 3p": 54, "Pt 5d": 28, "C 2p": 15, "N 2p": 1, "O 2p": 1, "the rest": 1}, "shares_of_the_lowest_empty_state_percent": {"Cl 3p": 51, "Pt 5d": 40, "C 2p": 2, "the rest": 6}}, "ground_state": {"method": "r²SCAN+rVV10", "program": "our DFT code", "energy_above_hull_meV_per_atom": 150, "magnetic_order": "none"}, "notes_on_the_results": {"notes": ["What a shell has below the lowest energy that is counted, as in the 2s bands of N, O and F, is left out, so its count can be short. That limit may run through a band here, so the marks and centres of N 2p may depend on it."]}, "run_times": {"this_property": ["Our DFT code, r²SCAN+rVV10 single point with density of states (49 atoms, 48 k-points, 378-point k-mesh for the density of states): 1.8 min on 16 vCPUs (AMD EPYC)."]}}